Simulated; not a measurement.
{"formula": "Hf3Cu", "space_group": "P4/mmm", "property": "plasma frequency and Fermi velocity", "method": {"name": "r²SCAN", "program": "The DFT code and BoltzTraP2 26.3.1", "known_error": "In our tests on 28 metals, its plasma frequencies missed the measured ones by 13% in the median and were mostly too high, most of all in the magnets Fe and FeSn, at 1.7 and 2.6 times the measured."}, "notes": ["BoltzTraP2 interpolated the bands from 4224 irreducible k-points. The sums over the Fermi surface are at 300 K, without spin–orbit coupling. The plasma frequency is Drude's, unscreened. All electrons are taken to have one mean free path λ, which isn't calculated. Correlations that make electrons heavier are left out."], "values": {"plasma_frequency_eV": 2.97, "rms_fermi_velocity_1e5_m_per_s": 3.18, "resistivity_times_mean_free_path_1e-16_ohm_m2": 19.6, "lowest_plasma_frequency_eV": 2.33, "highest_plasma_frequency_eV": 3.25, "resistivity_times_mean_free_path_along_best_axis_1e-16_ohm_m2": 16.2, "resistivity_times_mean_free_path_along_worst_axis_1e-16_ohm_m2": 34.1}, "structure": {"cell": {"a": 3.147, "c": 7.848}, "sites": [["Hf", "1a", 0, 0, 0], ["Hf", "2h", 0.5, 0.5, 0.2791], ["Cu", "1b", 0, 0, 0.5]], "relaxed_in": "r²SCAN", "starting_structure": "a calculated one from the Alexandria database"}, "ground_state": {"method": "r²SCAN", "program": "dft", "energy_above_hull_meV_per_atom": 41, "magnetic_order": "none"}, "notes_on_the_results": {"notes": ["The plasma frequency is 3.25 eV in the ab plane and 2.33 along c, with a root mean square of 2.97. On their own k-mesh, these sums have 0.65 states per eV and atom at the Fermi level.", "The resistivity times λ is 16.2 × 10⁻¹⁶ Ω m² in the ab plane and 34.1 along c, with a harmonic mean of 19.6."]}, "run_times": {"this_property": ["r²SCAN single point with band energies, 7 runs (4 atoms, 588 k-points): from 15 s (bands at 105 k-points) to 29 s (bands at 594 k-points) on 4 vCPUs (Intel Xeon), summing to 2.7 min.", "r²SCAN single point with band energies, 3 runs (4 atoms, 588 k-points): from 9 s (bands at 1,560 k-points) to 29 s (bands at 2,112 k-points) on 16 vCPUs, summing to 48 s.", "BoltzTraP2, band interpolation and Boltzmann transport, 4 runs (4 atoms, 5 bands): from 5 s (105 irreducible k-points) to 18 s (1,560 irreducible k-points) on 4 vCPUs (AMD EPYC), summing to 33 s.", "BoltzTraP2, band interpolation and Boltzmann transport (4 atoms, 5 bands, 4,224 irreducible k-points): 96 s on 32 vCPUs (AMD EPYC).", "Together these used 77 vCPU-minutes."]}}